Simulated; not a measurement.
{"formula": "BaNi2P2", "space_group": "I4/mmm", "property": "core-level shift in X-ray photoemission", "of": {"line": "Ni 2p", "reference": "NiAl, in space group 221"}, "method": {"name": "r²SCAN without spin–orbit coupling, with a core electron lifted to the Fermi level on one atom in a supercell of 45 atoms, and the valence electrons relaxed (ΔSCF). Our own script subtracts the reference crystal's result", "program": "VASP 6.6.1", "known_error": "In our tests on 43 lines of metals it missed the measured shifts by 0.3 eV on average, and Pd's and Pt's in intermetallics were about 0.6 too high."}, "notes": ["A positive shift is a higher binding energy than the reference's. The initial-state part is from the level's depth in the ground state, and the screening part is positive where the hole is screened less well than in the reference. Satellites, vibrations and surfaces are left out.", "The level's depth is from the crystal's own cell, and the screening part from two runs of the supercell with the same settings, with the hole and without. There the hole's atom is a species of its own, and the others may have softer PAW files.", "The reference was calculated at its measured structure."], "structure": {"cell": {"a": 3.906, "c": 12.024}, "sites": [["Ba", "2a", 0, 0, 0], ["Ni", "4d", 0, 0.5, 0.25], ["P", "4e", 0, 0, 0.3398]], "relaxed_in": "r²SCAN", "starting_structure": "a calculated one from the Materials Project"}, "values": {"binding_energy_from_the_fermi_level_eV": 852.84, "binding_energy_shift_eV": 0.04, "initial_state_part_eV": 0.26, "screening_part_eV": -0.22, "counted_from": "the Fermi level", "reference_counted_from": "the Fermi level"}, "ground_state": {"method": "r²SCAN", "program": "our DFT code", "energy_above_hull_meV_per_atom": 0, "magnetic_order": "none"}, "run_times": {"this_property": ["VASP, r²SCAN ground state with its core levels, 2 runs: 33 s (2 atoms, 8,788 k-points) and 58 s (5 atoms, 972 k-points) on 16 vCPUs (Intel Xeon).", "VASP, r²SCAN ΔSCF core-level binding energy from a ground state and a core-hole run, 2 runs: 3.7 min (32 atoms, 4×4×4 k-mesh) and 8.8 min (45 atoms, 3×3×3 k-mesh) on 16 vCPUs.", "Together these used 3.7 vCPU-hours.", "Its runs, timed or not, include those on its reference."]}}